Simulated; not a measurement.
{"formula": "KAg3F6", "space_group": "Cmmm", "property": "band gap", "method": {"name": "HSE06, without phonons or spin–orbit coupling", "program": "dft", "known_error": "In our tests HSE06 and r²SCAN disagreed on which magnets are half-metals, as on Co₂MnSi and Co₂FeSi, and we have no test of one spin's gap against measurement."}, "notes": ["HSE06 exaggerates a metal's splitting of the spins, and can make a half-metal of one that really has no such gap, or no moments.", "The calculation keeps the crystal's symmetry, so it could miss a gap that needs orbitals or charges to order, or atoms to pair.", "The remaining notes are on the crystal's structure and ground state.", "Without a U, r²SCAN can turn an insulating oxide or halide with moments into a metal.", "r²SCAN can give a metal moments that are too large, or that the real one lacks, and can choose the wrong order."], "values": {"band_gap_eV": 0.0, "gap_of_one_spin_eV": 1.73, "sizes_of_the_largest_moments_within_atomic_spheres_μB": {"Ag": 0.56, "F": 0.11}}, "structure": {"cell": {"a": 7.833, "b": 11.505, "c": 3.675}, "sites": [["K", "2a", 0, 0, 0], ["Ag", "2b", 0.5, 0, 0], ["Ag", "4f", 0.25, 0.25, 0.5], ["F", "4j", 0, 0.1724, 0.5], ["F", "8p", 0.1919, 0.3762, 0]], "relaxed_in": "r²SCAN", "starting_structure": "a calculated one from the Alexandria database"}, "ground_state": {"method": "r²SCAN", "program": "dft", "energy_above_hull_meV_per_atom": 22, "band_gap_eV": 0.0, "magnetic_order": "ferrimagnetic"}, "notes_on_the_results": {"notes": ["The valence and conduction bands overlap, by at least 0.33 eV.", "It is a half-metal in HSE06: the spin of the negative moments has a gap of 1.73 eV, with the Fermi level about 1.1 eV above the gap's lower edge.", "In r²SCAN it is a half-metal too."]}, "run_times": {"this_property": ["HSE06 single point with band energies, 2 runs (10 atoms, 96 k-points, bands at 7 k-points, spin-polarised): 38 to 42 s each on 16 vCPUs (AMD EPYC).", "PBEsol+U single point, 2 runs (10 atoms, 16 k-points, spin-polarised): 6 to 9 s each on 4 vCPUs.", "PBEsol+U search for the lowest filling of the orbitals (10 atoms, 16 k-points, spin-polarised, light settings): 4 s on 4 vCPUs (AMD EPYC 9R45).", "Together these used 23 vCPU-minutes."]}}